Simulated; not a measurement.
{"formula": "Bi4V2O11", "space_group": "C2", "property": "orbital make-up of the electronic states", "method": {"name": "r²SCAN, with Löwdin's projections of the states", "program": "our DFT code", "known_error": "In our tests on 61 crystals, our DFT code and VASP agreed within 0.05 eV on a centre and 1 point on a share nine times in ten, but another choice of orbitals often changes a share by 10 to 60% of itself, and typically moves a centre by 0.1 eV, or by 0.3 for an early metal's d and 0.7 for a metal's p."}, "notes": ["Our DFT code projects the states on free atoms' orbitals, made orthogonal by Löwdin's method, and our own script averages over energy, so counts and shares are approximate.", "A shell's centre is the mean energy of the middle 80% of its filled states, over all its element's atoms, and its marks are the means around their 10% and 90% points. Its count includes its share of the bonds, so a formally empty shell has one too.", "What a shell has below the lowest energy that is counted, as in the 2s bands of N, O and F, is left out, so its count can be short.", "Energies are from the valence-band top, and states are counted down to −12 eV, or −17 for Bi 6s. A shell may have gaps between its marks, so its centre is a mean and needn't be a level. Weight in a distant band can pull a mark far out, and the centre too.", "The shares of the highest filled and the lowest empty state are means over any states that are degenerate with them. Those within 0.3 eV can differ, since a flatter band nearby can outweigh that state.", "The rest of the states lies in shells that aren't named, such as most elements' outer s, or in no orbital, as between the atoms. Most metals' empty p shells aren't projected on, so their neighbours' counts and shares take in part of that weight.", "These states are calculated without spin–orbit coupling, which would split Bi 6p.", "The remaining notes are on the crystal's structure and ground state.", "The gap in r²SCAN is typically 20 to 30% too narrow, by our tests."], "caution": "The crystal's structure or ground state is in some doubt; see the notes after the results.", "values": {"filled_shells": {"Bi 6s": {"electrons_per_atom": 1.8, "centre_eV": -8.02, "lower_mark_eV": -9.8, "upper_mark_eV": -0.9}, "Bi 6p": {"electrons_per_atom": 1.3, "centre_eV": -3.47, "lower_mark_eV": -5.0, "upper_mark_eV": -1.2}, "V 3d": {"electrons_per_atom": 2.9, "centre_eV": -3.61, "lower_mark_eV": -5.0, "upper_mark_eV": -1.7}, "O 2p": {"electrons_per_atom": 4.9, "centre_eV": -2.54, "lower_mark_eV": -5.0, "upper_mark_eV": -0.7}}, "shares_within_0.3_eV_of_the_valence_band_top_percent": {"O 2p": 81, "Bi 6s": 12, "Bi 6p": 4, "V 3d": 2, "the rest": 2}, "shares_within_0.3_eV_of_the_conduction_band_bottom_percent": {"V 3d": 76, "O 2p": 20, "Bi 6p": 1, "the rest": 2}, "shares_of_the_highest_filled_state_percent": {"O 2p": 79, "Bi 6s": 16, "Bi 6p": 3, "the rest": 2}, "shares_of_the_lowest_empty_state_percent": {"V 3d": 78, "O 2p": 19, "Bi 6p": 1, "the rest": 2}}, "structure": {"cell": {"a": 15.272, "b": 5.555, "c": 11.066, "beta": 90.24}, "sites": [["Bi", "4c", 0.1644, -0.0032, 0.2597], ["Bi", "4c", 0.163, 0.5475, 0.5011], ["Bi", "4c", 0.1675, 0.5839, 0.9893], ["Bi", "4c", 0.1767, 0, 0.7467], ["V", "2a", 0, 0.0407, 0], ["V", "2b", 0, 0.0709, 0.5], ["V", "4c", 0.0067, 0.5108, 0.2226], ["O", "4c", 0.0221, 0.2396, 0.1213], ["O", "4c", 0.0088, 0.2334, 0.3708], ["O", "4c", 0.0268, 0.7161, 0.1131], ["O", "4c", 0.0862, 0.6176, 0.3172], ["O", "4c", 0.0969, 0.9142, 0.5193], ["O", "4c", 0.1083, 0.9613, 0.9603], ["O", "4c", 0.0985, 0.5712, 0.7418], ["O", "4c", 0.2412, 0.2691, 0.1312], ["O", "4c", 0.2438, 0.2598, 0.3741], ["O", "4c", 0.2402, 0.7652, 0.1317], ["O", "4c", 0.2466, 0.7592, 0.3769]], "relaxed_in": "r²SCAN", "starting_structure": "a calculated one from the Materials Project"}, "ground_state": {"method": "r²SCAN", "program": "our DFT code", "energy_above_hull_meV_per_atom": 33, "magnetic_order": "none"}, "notes_on_the_results": {"notes": ["The remaining notes are on the crystal's structure and ground state.", "The crystal's relaxation moved far from the starting structure.", "Such an estimate is often off by about 10 meV per atom. The estimate rests on a structure that a learned potential relaxed, and DFT didn't.", "Another structure of this formula, one from the Materials Project in space group P2_1/c, lies 27 meV per atom below the crystal."]}, "run_times": {"this_property": ["Our DFT code, r²SCAN single point with density of states (34 atoms, 75 k-points, 605-point k-mesh for the density of states): 7.7 min on 16 vCPUs (Intel Xeon)."]}}